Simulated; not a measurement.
{"formula": "Ti2Co3Ni3", "space_group": "Pmmm", "property": "magnetocrystalline anisotropy and orbital moments", "method": {"name": "r²SCAN with spin–orbit coupling, in the projected form, by second variation, summed by tetrahedra", "program": "dft", "known_error": "On 20 ferromagnetic metals in our tests, given their measured structures and orders, it had the measured easy direction for 16 and the anisotropy constant within a factor of two for 10, but another order can reverse its sign. r²SCAN has no unique form for spins that can tilt. On 60 random magnets with small cells, in the DFT code but with smearing, older PAW data and coarser k-meshes, the spin–orbit part in its multicollinear form, which we trust less, differed from the projected form's by a median of 21%, and had the other sign for 6. In the projected form, second variation came within 10% of self-consistent runs for 56 of the 58 of those that had both."}, "notes": ["The anisotropy field is 2K/M, the magnetic hardness is √(K/μ₀M²), and the bound on the energy product is for a coercivity as large as that field.", "The anisotropy is for 0 K, and includes the dipolar energy. We haven't tested the orbital moments against measurements.", "An element's sites are numbered as they come in the structure.", "The remaining notes are on the crystal's structure and ground state.", "r²SCAN puts the magnetic metals Cr, Fe and Co too low in energy beside many of their compounds, so one that has been made can seem unstable, most of all where that element is among its competing phases.", "r²SCAN can give a metal moments that are too large, or that the real one lacks, and can choose the wrong order."], "caution": "Some of these results are doubtful; see the notes after them.", "values": {"anisotropy_constant_MJ_per_m3": 0.065, "anisotropy_energy_meV_per_magnetic_atom": 0.012, "easy_axis": "c", "hard_axis": "b", "direction_is_clear_of_the_k_point_error": true, "anisotropy_field_T": 0.48, "magnetic_hardness_parameter": 0.84, "bound_on_the_energy_product_kJ_per_m3": 23, "spin_magnetisation_T": 0.34, "orbital_moments_μB": {"spins along c": {"Ti": -0.01, "Co1": 0.045, "Co2": 0.053, "Ni1": 0.02, "Ni3": 0.018}, "spins along a": {"Ti": -0.003, "Co1": 0.053, "Co2": 0.054, "Ni1": 0.012, "Ni3": 0.01}}}, "structure": {"cell": {"a": 3.59, "b": 3.535, "c": 7.217}, "sites": [["Ti", "2q", 0, 0, 0.2467], ["Co", "1b", 0.5, 0, 0], ["Co", "2t", 0.5, 0.5, 0.2478], ["Ni", "1d", 0.5, 0, 0.5], ["Ni", "1e", 0, 0.5, 0], ["Ni", "1g", 0, 0.5, 0.5]], "relaxed_in": "r²SCAN", "starting_structure": "a calculated one from the Alexandria database"}, "ground_state": {"method": "r²SCAN", "program": "dft", "energy_above_hull_meV_per_atom": 22, "magnetic_order": "ferromagnetic"}, "notes_on_the_results": {"notes": ["Spin–orbit coupling is added to the collinear state by second variation. In r²SCAN the spin moments within atomic spheres are Ti −0.44, Co1 1.27, Co2 1.22, Ni1 0.26, Ni2 0.10, Ni3 0.22 μB. The magnetic atoms are taken to be those of Co1 and Co2.", "The easiest direction is c. Spins along a cost 0.0124 meV per magnetic atom more, and along b, the hardest, 0.0653. The barrier between the first two is K = 0.065 MJ/m³, to within about 0.010 from the k-points and how they are summed.", "In meV per magnetic atom, the energy along a less that along c is made of −0.0022 from spin–orbit coupling in second variation with smearing, +0.0008 from removing the smearing and +0.0139 from the dipolar fields between the atoms (without a sample's shape). Half the change in each element's spin–orbit energy is Ti +0.0012, Co −0.0373, Ni +0.0346. That splits what two elements cause together equally between them, and would add up to the first part if second order were exact.", "Orbital moments are means over a site's atoms, projected on orthogonalised (Löwdin) atomic orbitals, in second variation, and positive where parallel to the atom's spin.", "The elements' parts nearly cancel, so second variation may be far off a self-consistent result.", "The dipolar part is summed over the spin density of the run without spin–orbit coupling. It leaves out each atom's field on itself, taking an atom to be all the points that lie nearest to it.", "In its projected form, r²SCAN sees the spin density only along the direction that is being tested, so a tilt of the spins away from that direction has no exchange field.", "The finest k-mesh has 3,456 points. The directions' energies are summed on it by tetrahedra, which have no smearing but converge more slowly with the k-mesh. The density, the spin and orbital moments and the elements' shares have a Gaussian smearing of 0.1 eV. The PAW data and the cutoff, of 561 eV, are the defaults of the DFT code."]}, "run_times": {"this_property": ["r²SCAN single point (8 atoms, 432 k-points, spin-polarised): 79 s on 4 vCPUs (Intel Xeon).", "NumPy and SciPy, dipolar sum over the spin density: 8 s on 4 vCPUs (Intel Xeon).", "r²SCAN single point with force-theorem magnetic anisotropy, continued from the converged state (8 atoms, 432 k-points, 3,456-point k-mesh for the non-self-consistent bands, spin-polarised): 12 min on 4 vCPUs (Intel Xeon).", "Together these used 55 vCPU-minutes."]}}